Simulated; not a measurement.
{"film": "amorphous In–Ga–Zn oxide (In:Ga:Zn = 5:1:6)", "defect": "an oxygen vacancy", "method": "Plane-wave PAW DFT in VASP 6.6.1, with the potentials In_d, Ga_d_GW, Zn, O and H, at 450 eV, in a periodic amorphous cell of about 72 metal atoms, made self-consistent at the one k-point (¼, ¼, ¼). Each run begins with a rough one in PBEsol, which in a charged cell gives a BRMIX warning, as it starts from neutral atoms. Every run is a single point at a structure that r²SCAN relaxed in our DFT code, in a cell that a learned potential had quenched. A defect's structure is a minimum from a search about one site. It needn't be the lowest there, nor its charge the stable one. The cell has one defect for about 100 O, and a uniform background cancels any charge. Its O are matched to the perfect film's by the least movement, which also names any vacant site, and a distance from the defect is from the nearest of that site and its H. r²SCAN and LAK are meta-GGAs, and HSE06 is a screened hybrid. A shift is a core electron's binding energy, as XPS sees it, less its element's mean in the perfect cell. An initial-state shift has no hole, and is that of the depth of r²SCAN's 1s level, for the metals too. A shift with the hole comes from the cost in total energy of taking an electron from one atom's O 1s, In 3d, Ga 2p or Zn 2p shell and out of the cell, while the valence electrons relax, without spin, and the atoms and the other core electrons are held. That cost less the 1s level's depth is set against its mean over eight O, or two atoms of that metal, drawn at random from the perfect cell, and the difference is added to the initial-state shift. A defect's cell is aligned with the perfect one on the levels of the half of the atoms that lie furthest from the defect. The atoms described are any hydroxyl's O, the nearest metal to any H on metal and, where electrons are trapped, the nearby metal or pair of metals whose spheres gain most s electrons in r²SCAN. Beside an H, those must also match the metals that hold the electrons in our DFT code. If that leaves no O or no metal, the most changed one is added, which is that within 4 Å whose 1s level the defect moves most, up or down. In, Ga and Zn count as bonded to O within 2.65, 2.35 and 2.5 Å, and to H within 2.45, 2.2 and 2.25, and H to O within 1.3.", "film's_making": "The film is modelled by 7 cubic, periodic and stoichiometric cells of 162 atoms, with no surface and no hydrogen of their own. A learned potential cooled each from a melt, at 10 K/ps from 1,900 to 700 K, at no pressure. 1 more of this film's cells was dropped for beginning to crystallise. r²SCAN relaxed the cells to zero pressure, though a cube keeps a shear stress of about 1 GPa, and aged them: it put a vacancy (neutral, and +2) or a proton at each O, or a hydride beside each metal atom, relaxed, undid that and relaxed again, and kept any form that was over 0.04 eV lower with no O–O or metal–metal bond. A wider search can still find lower ones. A sputtered or ALD film isn't made so, and its structure may differ.", "known_errors": "An initial-state shift can have the wrong sign beside a defect: in our first 450 or so defects, r²SCAN's hole added 0.4 to 1.0 eV at a hydroxyl, and took 0.3 to 1.0 eV from a metal with trapped electrons, 0.2 ± 0.1 from a hydride's metal and 0.1 ± 0.2 from an O beside a vacancy. Beside a charged defect that was alone, with no free carriers, the shifts would be roughly 0.2 eV higher for each positive charge and lower for each negative one, which can be 100% of them, and that isn't added. The few drawn atoms leave the zero of the shifts with a hole unsure by about 0.04 eV, or 8% of a shift of 0.5 eV. In five defects' cells, a cutoff of 600 eV or four k-points moved r²SCAN's shifts by at most 0.01 eV, or 2% of their mean size. Between gases, such shifts were within about 5% of those of PySCF with all electrons, though each metal had only two or three gases. No larger cell was tried, and no second code has repeated a film.", "lab_check": "Against hydroxyls' measured O 1s shifts in eight crystalline hydroxides and oxyhydroxides, r²SCAN's were 14% (0.16 eV) off on average, mostly too small, which passes our bar of 25%. LAK's and HSE06's were 12% off. In amorphous InGaZnO₄, ZnGa₂O₄ and ZnAl₂O₄, seven separations of O 1s from a metal's line, less the same in that metal's own oxide, were 92% (0.23 eV) off in r²SCAN, which misses that bar, though the sources themselves scatter by 0.1 to 0.3 eV. The shifts of metal–metal bonds in GaSe and InSe had the right sign and were 33% too small, but are too few for a test. No shift at a vacancy or a hydride was checked.", "series": "XPS shifts: oxygen vacancies in amorphous In–Ga–Zn oxide (In:Ga:Zn = 5:1:6)", "cell": {"name": "cell 7, site 101", "atoms_with_no_defect": "In30 Ga6 Zn36 O90", "side_Å": 12.73, "film's_density_g/cm³": 6.14}, "charge": "+2", "metals_about_the_vacant_site_in_the_perfect_film": "In2Zn2", "atoms_within_4_Å_of_the_defect_or_described_below,_by_their_numbers_in_this_cell,_xyz_in_Å": "the vacant site: 0.00 0.00 0.00; In 19: -0.07 -0.48 -2.12; O 152: 1.60 0.71 -1.57; Zn 45: 0.86 2.22 -0.59; Zn 71: 0.51 -2.21 0.98; O 91: 0.35 -2.27 -1.08; O 141: 0.80 -0.85 2.45; Zn 49: 2.84 -0.27 -0.38; O 149: -1.50 -2.60 0.80; O 103: 0.94 2.66 1.31; O 126: -0.91 2.92 -0.73; Zn 53: -2.36 1.77 -1.18; O 140: -2.17 -1.45 -1.82; O 72: -1.45 1.00 -2.70; O 153: 2.59 -2.00 0.59; O 151: -3.29 0.51 0.08; In 27: -2.99 -1.23 1.14; In 16: 1.46 1.33 2.81; O 92: 3.08 0.68 1.39; O 76: -2.22 -0.26 2.73; Zn 43: -1.48 -3.14 -1.06; Zn 44: -0.81 3.70 1.14", "about_this_form": ["The film doesn't go back once this defect is undone, so its changes include a lasting rearrangement."], "atoms": [{"line": "O 1s of atom 152", "is": "the most changed O within 4 Å", "neighbours_(and_how_many_O_each_metal_has)": "Zn at 1.95 Å (4 O), Zn at 1.98 Å (4 O), In at 2.13 Å (5 O), Zn at 2.21 Å (4 O)", "from_the_defect_Å": 2.35, "in_the_perfect_film": "Zn at 1.96 Å (4 O), Zn at 1.98 Å (4 O), Zn at 2.03 Å (5 O), In at 2.14 Å (5 O)", "moved_from_there_Å": 0.29, "initial-state_shift_in_r²SCAN_eV": 0.96, "of_which_the_change_from_the_perfect_film_eV": 0.53, "shift_with_the_hole_eV": {"r²SCAN": 0.91, "LAK": 0.91, "HSE06": 0.94}}, {"line": "In 3d of atom 27", "is": "the most changed metal within 4 Å", "neighbours": "O at 2.02, 2.05, 2.06, 2.22 and 2.30 Å; nearest metal Zn at 2.84 Å", "from_the_defect_Å": 3.43, "in_the_perfect_film": "O at 2.03, 2.03, 2.04, 2.07 and 2.52 Å; nearest metal Zn at 2.92 Å", "moved_from_there_Å": 1.42, "initial-state_shift_in_r²SCAN_eV": 0.23, "of_which_the_change_from_the_perfect_film_eV": 0.54, "shift_with_the_hole_eV": {"r²SCAN": 0.23, "LAK": 0.2, "HSE06": 0.26}}], "other_atoms_within_4_Å": {"columns": "the atom (and its neighbours), its distance from the defect in Å, its initial-state shift in r²SCAN, and the change in that from the perfect film, in eV", "rows": ["In 19 (5 O) 2.18 0.56 0.39", "Zn 45 (4 O, was 5 O) 2.46 -0.02 0.35", "Zn 71 (5 O, was 6 O) 2.47 -0.14 0.10", "O 91 (InGaZn2) 2.54 0.34 0.50", "O 141 (In3Zn) 2.71 -0.37 0.07", "Zn 49 (4 O) 2.88 0.24 0.02", "O 149 (InZn3) 3.10 0.25 0.25", "O 103 (InZn3) 3.11 -0.17 0.09", "O 126 (Zn4) 3.14 -0.20 0.19", "Zn 53 (4 O) 3.17 -0.08 -0.05", "O 140 (In2Zn2) 3.18 0.32 0.30", "O 72 (InGaZn, was In2GaZn) 3.22 0.04 -0.07", "O 153 (In2Zn2) 3.33 0.01 -0.16", "O 151 (In2Zn2) 3.33 0.21 0.13", "In 16 (6 O) 3.44 -0.16 0.05", "O 92 (In2Zn2) 3.45 -0.07 -0.03", "O 76 (In3Zn) 3.53 -0.12 -0.09", "Zn 43 (4 O) 3.63 0.31 0.22", "Zn 44 (5 O) 3.96 -0.87 -0.18"]}, "initial-state_shifts_in_r²SCAN_of_the_cell's_89_O": {"mean_change_from_the_perfect_film_of_the_12_within_4_Å_eV": 0.14, "greatest_eV": {"here": 1.24, "at_the_same_sites_in_the_perfect_film": 0.75}, "number_over_+0.8_eV": {"here": 2, "at_the_same_sites_in_the_perfect_film": 0}}, "rough_addition_to_the_shifts_beside_the_defect_if_it_were_alone,_with_no_background_or_free_carriers,_as_a_point_charge_in_the_film's_calculated_static_permittivity_eV": 0.39, "mean_seconds_for_one_hole_on_16_vCPUs,_with_the_last_two_starting_from_r²SCAN's_orbitals": {"the start in PBEsol": 246, "r²SCAN": 436, "LAK": 544, "HSE06": 2902}, "run_times": ["r²SCAN ground state, with core levels and field gradients, in VASP, 2 runs (161 to 162 atoms): 623 to 732 s each on 16 vCPUs (AMD EPYC, Intel Xeon).", "single points with a core hole in r²SCAN, then LAK, then HSE06, in VASP, 2 runs (161 atoms): 3,742 to 4,519 s each on 16 vCPUs (AMD EPYC).", "LAK ground state, with core levels and field gradients, in VASP (161 atoms): 1,025 s on 16 vCPUs (AMD EPYC).", "HSE06 ground state, with core levels and field gradients, in VASP (161 atoms): 2,727 s on 16 vCPUs (AMD EPYC)."]}